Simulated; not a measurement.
{"formula": "Ba3In4O9", "space_group": "R32", "property": "relaxed structure and formation energy", "method": {"name": "r²SCAN", "program": "dft", "known_error": "On oxides and halides in our tests, it missed measured formation enthalpies by 0.07 eV per atom and volumes by 1% on average. Its competing phases and elements may have used one too. Put on one zero, their energies agreed within 0.13 meV per atom in nine of ten, but about one magnetic run in fifty ended in another state."}, "notes": ["A learned potential took the relaxation's first steps, and DFT finished it. No distortion of lower symmetry was looked for, except any that an order of spins or orbitals brings, so the crystal may be unstable against one.", "The hull is built from a list of measured and predicted phases of these elements, in the same method. Most of those were relaxed by a learned potential and then loosely by DFT, which in a few left the potential's cell as it was.", "A label such as Ba1 counts that element's sites, in the structure's order.", "The formation energy is relative to bcc Ba, tetragonal In and O₂ molecules.", "Our list of phases has no other structure of this formula, so none was compared.", "The gap of an oxide of Zn, Cd, In or tetravalent Sn in r²SCAN is often half the real one."], "structure": {"cell": {"a": 5.91, "c": 24.476}, "sites": [["Ba", "3a", 0, 0, 0], ["Ba", "6c", 0, 0, 0.4196], ["In", "6c", 0, 0, 0.1593], ["In", "6c", 0, 0, 0.2822], ["O", "9d", 0.4595, 0, 0], ["O", "18f", 0.0129, 0.5396, 0.4434]], "relaxed_in": "r²SCAN", "before_relaxation": {"source": "a calculated one, made by putting other elements into a structure from the Materials Project or the Crystallography Open Database and relaxing it with the learned potential PET-OMat", "space_group": "R32", "cell": {"a": 5.993, "c": 24.831}, "sites": [["Ba", "3a", 0, 0, 0], ["Ba", "6c", 0, 0, 0.4189], ["In", "6c", 0, 0, 0.1587], ["In", "6c", 0, 0, 0.2821], ["O", "9d", 0.4522, 0, 0], ["O", "18f", 0.0145, 0.5491, 0.4435]]}}, "values": {"formation_energy_eV_per_atom": -2.236, "energy_above_hull_meV_per_atom": 18, "cohesive_energy_eV_per_atom": 4.82, "band_gap_eV": 2.26, "gap_is_direct": false, "least_direct_gap_eV": 2.29, "density_g_per_cm3": 6.83, "volume_Å3_per_atom": 15.42, "magnetic_order": "none", "dimensions_of_bonding": 3, "is_polar": false, "nearest_neighbours_Å": {"In–O": 2.13, "Ba–O": 2.72}, "neighbours": {"Ba1": "12 O (3 at 2.72, 3 at 3.19 and 6 at 3.23 Å) [BaO₁₂ cuboctahedron]", "Ba2": "9 O (3 at 2.72, 3 at 2.82 and 3 at 3.20 Å)", "In1": "6 O (3 at 2.15 and 3 at 2.28 Å) [InO₆ trigonal prism]", "In2": "6 O (3 at 2.13 and 3 at 2.19 Å) [InO₆ octahedron, angles 81 to 95°]", "O1": "2 In at 2.13 Å (167° apart) and 4 Ba (3 at 2.72 and 1 at 3.19 Å)", "O2": "3 In (1 at 2.15, 1 at 2.19 and 1 at 2.28 Å) and 3 Ba (1 at 2.82, 1 at 3.20 and 1 at 3.23 Å)"}, "shortest_distances_of_other_pairs_Å": {"In–In": 3.01, "Ba–In": 3.36, "Ba–Ba": 3.94}, "lowest_mixture_of_other_formulas": [{"formula": "BaIn2O4", "space_group": "P2_1/m", "share_of_atoms": 0.656, "formation_energy_eV_per_atom": -2.17, "structure_is_from": "OQMD"}, {"formula": "Ba3In2O6", "space_group": "I4/mmm", "share_of_atoms": 0.344, "formation_energy_eV_per_atom": -2.413, "structure_is_from": "the Materials Project"}], "energy_above_that_mixture_meV_per_atom": 18}, "notes_on_the_results": {"notes": ["Through its 12 O, Ba1 shares faces with 6 Ba and 8 In, and corners with 6 Ba and 6 In. Through its 9 O, Ba2 shares faces with 3 Ba and 4 In, edges with 6 In, and corners with 9 Ba. Through its 6 O, In1 shares faces with 1 Ba and 1 In, edges with 6 Ba and 3 In, and corners with 3 Ba and 3 In (In–O–In 167°). Through its 6 O, In2 shares faces with 7 Ba and 1 In, and corners with 6 In (In–O–In 167°).", "The relaxed crystal is itself among the listed phases, one from Alexandria.", "No moments survive from a start with parallel spins.", "The band gap is indirect, from the zone-boundary point k = (0.5, 0, 0.5) to Γ. The least direct gap lies at Γ. Here k is in the reciprocal axes of the conventional cell."]}, "run_times": {"relaxation_and_ground_state": ["The learned potential PET-MAD, first guess at the structure, which DFT may not use (16 atoms): 14 s on 4 vCPUs (AMD EPYC).", "r²SCAN single point, 2 runs (16 atoms): 9 s (49 k-points, spin-polarised) and 17 s (196 k-points) on 4 vCPUs (AMD EPYC 9R45).", "r²SCAN relaxation (16 atoms, 49 k-points, 4 steps): 12 s on 4 vCPUs (Intel Xeon 6975P-C).", "r²SCAN single point with band energies, 2 runs (16 atoms, 49 k-points): 14 s (bands at 40 k-points) and 21 s (bands at 19 k-points) on 4 vCPUs (Intel Xeon).", "Together these used 5.8 vCPU-minutes."]}}